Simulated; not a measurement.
{"material": "amorphous SiO₂/largely crystalline HfO₂ with an oxide layer of Pb", "family": "dipole layers between amorphous silica and largely crystalline hafnia", "design": {"dopant": "Pb", "codopant": null, "share": 50}, "added_cations_1e14_per_cm2": {"Pb": 7.26}, "method": "Learned potentials made this structure. NEP89 quenched the two films, and PET-MAD relaxed them, and then, with every mass set to 25 u, melted the middle of the stack at 5000 K, held it at 3200 K for 4.5 ps, cooled it to 1400 K in 9 ps and then to 100 K, and relaxed it. r²SCAN at 500 eV (PAW, Γ point, dipole correction) then relaxed it for up to 12 steps, towards 0.12 eV/Å. Atoms tagged 0 stayed where the potentials put them, and those tagged 2 moved as one body. The undoped stacks' and crystalline oxides' values were calculated beforehand in the DFT code, with the same PAW files. A threshold shift is the vacuum step of a blank, which is the same stack with a layer of HfO₂, less this stack's.", "check_against_measurements": "This method missed its check: for six elements, differences between mean shifts were 0.32 V off, where 0.25 was allowed and predicting no change gives 0.44. That supports a large change's direction, and not its size. The other quantities are unchecked. No measured shift was compared for Pb.", "limits": "There is no silicon channel, gate metal or fixed charge, and the layer was put at the interface by hand. The potentials have no explicit long-range electrostatics. PET-MAD's energies favour large dipoles more than r²SCAN's do, so it probably exaggerates differences between layers. The slab's free faces can set its gap. The melt's height is fixed by an assumed volume for each oxide, which the added thickness mostly repeats.", "note": "This is one small glass. Its step scatters from glass to glass by 0.6 to 1.2 V, depending on the layer, so only the mean of many is a prediction. A state's shares are as the DFT code divides it among the atoms, and another division would give other shares.", "zero_of_the_shifts": "The blank only adds HfO₂ to HfO₂, which should shift nothing, yet its vacuum step lies 0.26 ± 0.05 V from that of the stack with no layer, for an unknown cause. So the zero of these shifts is unsure by about that much, and those from the blank were mostly more negative than the measured ones.", "threshold_shift_of_all_cells_V": {"mean": -0.876, "standard_error": 0.071, "cells": 128, "mean_from_the_stack_with_no_layer": -0.611}, "r2SCAN": {"vacuum_step_hafnia_less_silica_eV": -1.044, "slab_gap_eV": 3.103, "highest_filled_state_shares": {"Si": 0.01, "O": 0.77, "Hf": 0.02, "Pb": 0.19}, "lowest_empty_state_shares": {"Si": 0.02, "O": 0.33, "Hf": 0.01, "Pb": 0.64}, "threshold_shift_V": -0.435, "largest_force_left_eV_per_angstrom": 0.097, "dopants": {"Pb": {"effective_coordination_number": 3.34, "oxygen_bond_angstrom": 2.326, "share_of_its_oxygens_on_Si": 0.35, "share_of_its_oxygens_on_Hf": 0.74}}, "Si_O_Si_bridges": 43, "oxygens_on_one_Si": 10, "O_O_bonds": 0}, "structure_from_the_learned_potentials": {"cell_angstrom": [10.5, 10.5, 30.0], "elements": "Si O Si O O O O O O Si O O Si O O O Si O O O Si O O O Si O O O O O Si O Si Si Si Si Si Si O O O O O Si Si O O O Si O O Si O Si Si O O Si O Si O O O O Si O O O O O Si O O Hf O O O O O O O O Hf Hf O Hf O O Hf O O O O O O O O O Hf Hf Hf Hf Hf Hf Hf O Hf O O O O O Hf Hf Hf Hf O O O Hf O O O Hf O O O Hf O O O O O Hf Hf O O O O Hf O Hf O O Pb Pb O O O O Pb O Pb Pb Pb O Pb O O Pb", "tags": "0010100110000100011111110000010100001110001101101101011001100100011011102112212211121121212121122212121112211112112122112222112222121221121212211111111111111111", "positions_angstrom": [[4.132, 8.754, 6.111], [2.688, 8.373, 5.41], [1.752, 0.495, 12.34], [7.721, 10.191, 6.473], [0.353, 5.947, 17.082], [3.812, 10.216, 6.719], [1.936, 1.716, 6.23], [4.669, 2.287, 10.41], [8.432, 1.575, 16.041], [5.612, 3.394, 6.823], [0.353, 2.418, 8.32], [10.269, 0.332, 6.826], [8.254, 7.881, 8.647], [9.97, 3.504, 10.215], [8.756, 3.938, 8.082], [3.432, 5.638, 8.53], [9.342, 2.672, 8.913], [2.245, 3.398, 9.984], [8.48, 5.543, 11.788], [7.205, 3.33, 10.637], [2.717, 8.38, 11.846], [5.059, 4.805, 10.861], [8.918, 3.107, 12.724], [1.319, 5.816, 9.906], [0.407, 1.832, 6.781], [3.043, 1.366, 8.499], [9.001, 9.326, 8.63], [4.945, 4.82, 6.4], [0.233, 7.231, 5.731], [1.446, 9.441, 11.918], [9.237, 6.753, 6.17], [2.998, 7.863, 10.304], [8.638, 3.799, 6.455], [2.546, 6.866, 9.155], [3.883, 5.871, 6.975], [1.753, 7.31, 6.257], [7.77, 7.029, 11.686], [7.843, 4.054, 11.995], [4.063, 9.04, 12.384], [9.83, 2.774, 5.954], [2.514, 5.866, 6.079], [5.71, 3.415, 8.428], [0.395, 3.169, 14.472], [0.976, 4.3, 10.458], [7.04, 8.724, 6.254], [6.522, 4.313, 12.95], [2.4, 0.552, 13.825], [8.46, 1.379, 8.435], [5.663, 3.503, 10.053], [2.599, 1.063, 11.11], [4.424, 7.41, 7.0], [3.027, 6.522, 14.09], [5.634, 8.903, 5.449], [5.423, 5.396, 12.36], [0.059, 2.957, 12.923], [9.16, 6.843, 7.792], [8.917, 5.226, 5.742], [3.116, 2.047, 9.969], [7.874, 7.405, 10.105], [3.354, 1.25, 6.931], [6.888, 8.104, 7.775], [8.38, 8.202, 12.57], [7.098, 3.296, 6.158], [4.581, 2.198, 6.419], [8.854, 0.055, 7.585], [6.083, 0.479, 16.598], [8.284, 9.479, 15.743], [1.863, 7.658, 7.876], [6.202, 6.794, 12.106], [4.239, 5.593, 13.447], [7.424, 0.345, 15.634], [8.114, 7.74, 5.507], [9.261, 1.559, 24.536], [9.768, 5.139, 18.626], [9.094, 3.273, 19.44], [6.452, 1.556, 24.586], [9.262, 5.061, 24.534], [7.917, 1.569, 21.057], [1.522, 3.307, 22.775], [4.018, 8.557, 24.537], [6.831, 10.386, 19.423], [10.403, 9.039, 20.459], [8.867, 10.391, 20.345], [0.056, 10.306, 24.163], [0.871, 3.477, 18.636], [7.123, 3.255, 20.232], [4.012, 1.564, 24.532], [7.823, 5.029, 21.033], [7.89, 1.558, 23.063], [4.291, 10.218, 19.353], [4.053, 6.806, 22.577], [6.907, 0.417, 14.078], [9.268, 8.559, 24.537], [9.15, 4.015, 16.884], [9.206, 6.901, 19.613], [4.01, 5.061, 24.538], [6.451, 5.057, 24.588], [4.047, 3.314, 22.577], [3.516, 6.712, 19.936], [5.306, 6.808, 24.163], [5.474, 1.102, 18.392], [2.641, 5.059, 23.061], [0.437, 7.163, 20.749], [7.185, 6.602, 20.058], [3.972, 3.302, 20.282], [6.772, 3.308, 22.774], [0.059, 6.808, 24.159], [1.546, 6.981, 19.098], [7.615, 8.605, 20.972], [3.455, 7.669, 15.174], [3.705, 6.5, 17.976], [9.298, 3.306, 22.58], [2.091, 7.028, 16.901], [0.514, 3.087, 20.647], [7.889, 5.058, 23.063], [5.564, 9.618, 20.71], [9.301, 10.306, 22.579], [1.203, 5.058, 24.584], [2.57, 8.286, 20.968], [9.546, 2.086, 17.648], [1.202, 1.557, 24.59], [6.459, 8.559, 24.589], [6.776, 10.307, 22.771], [5.302, 3.308, 24.161], [5.468, 4.714, 20.027], [7.597, 5.636, 18.332], [6.777, 6.809, 22.776], [5.309, 10.306, 24.161], [1.526, 10.308, 22.775], [4.052, 10.304, 22.58], [5.363, 7.683, 20.133], [9.302, 6.809, 22.577], [5.457, 1.984, 20.459], [2.645, 8.559, 23.063], [2.638, 1.558, 23.064], [10.454, 1.222, 20.504], [2.849, 5.018, 20.87], [1.528, 6.81, 22.769], [6.884, 2.64, 18.295], [0.052, 3.306, 24.163], [2.416, 2.035, 20.876], [7.894, 8.558, 23.064], [1.209, 8.556, 24.586], [0.138, 5.104, 20.605], [0.464, 0.022, 15.226], [2.267, 3.171, 16.841], [0.36, 1.402, 12.424], [9.256, 0.198, 18.387], [2.25, 7.122, 12.788], [0.879, 4.128, 12.098], [6.895, 4.223, 16.72], [2.009, 5.73, 15.105], [1.751, 10.345, 19.632], [8.023, 10.35, 12.294], [4.344, 9.792, 14.412], [0.812, 1.451, 16.906], [10.167, 5.248, 14.98], [1.134, 8.781, 16.704], [3.912, 2.509, 18.369], [9.334, 8.552, 17.432]]}, "structure_after_r2SCAN": {"cell_angstrom": [10.5, 10.5, 30.0], "elements": "Si O Si O O O O O O Si O O Si O O O Si O O O Si O O O Si O O O O O Si O Si Si Si Si Si Si O O O O O Si Si O O O Si O O Si O Si Si O O Si O Si O O O O Si O O O O O Si O O Hf O O O O O O O O Hf Hf O Hf O O Hf O O O O O O O O O Hf Hf Hf Hf Hf Hf Hf O Hf O O O O O Hf Hf Hf Hf O O O Hf O O O Hf O O O Hf O O O O O Hf Hf O O O O Hf O Hf O O Pb Pb O O O O Pb O Pb Pb Pb O Pb O O Pb", "tags": "0010100110000100011111110000010100001110001101101101011001100100011011102112212211121121212121122212121112211112112122112222112222121221121212211111111111111111", "positions_angstrom": [[4.132, 8.754, 6.111], [2.688, 8.373, 5.41], [1.862, 0.432, 12.315], [7.721, 10.191, 6.473], [0.567, 5.698, 16.933], [3.812, 10.216, 6.719], [1.936, 1.716, 6.23], [4.713, 2.277, 10.416], [8.67, 1.27, 15.811], [5.612, 3.394, 6.823], [0.353, 2.418, 8.32], [10.269, 0.332, 6.826], [8.254, 7.881, 8.647], [9.995, 3.494, 10.209], [8.756, 3.938, 8.082], [3.432, 5.638, 8.53], [9.342, 2.672, 8.913], [2.283, 3.381, 9.99], [8.591, 5.443, 11.684], [7.301, 3.215, 10.583], [2.826, 8.335, 11.807], [5.229, 4.801, 10.813], [9.02, 3.004, 12.69], [1.341, 5.807, 9.918], [0.407, 1.832, 6.781], [3.043, 1.366, 8.499], [9.001, 9.326, 8.63], [4.945, 4.82, 6.4], [0.233, 7.231, 5.731], [1.545, 9.376, 11.918], [9.237, 6.753, 6.17], [3.06, 7.878, 10.248], [8.638, 3.799, 6.455], [2.546, 6.866, 9.155], [3.883, 5.871, 6.975], [1.753, 7.31, 6.257], [7.915, 6.942, 11.666], [7.972, 3.954, 11.928], [4.181, 8.988, 12.313], [9.83, 2.774, 5.954], [2.514, 5.866, 6.079], [5.71, 3.415, 8.428], [0.54, 3.048, 14.429], [1.01, 4.28, 10.456], [7.04, 8.724, 6.254], [6.662, 4.214, 12.895], [2.532, 0.49, 13.784], [8.46, 1.379, 8.435], [5.744, 3.456, 10.04], [2.684, 0.992, 11.071], [4.424, 7.41, 7.0], [3.17, 6.415, 13.987], [5.634, 8.903, 5.449], [5.587, 5.327, 12.332], [0.16, 2.857, 12.893], [9.16, 6.843, 7.792], [8.917, 5.226, 5.742], [3.163, 2.034, 9.969], [7.876, 7.386, 10.097], [3.354, 1.25, 6.931], [6.888, 8.104, 7.775], [8.628, 8.079, 12.51], [7.098, 3.296, 6.158], [4.581, 2.198, 6.419], [8.854, 0.055, 7.585], [6.281, 0.235, 16.378], [8.399, 9.178, 15.547], [1.863, 7.658, 7.876], [6.371, 6.733, 12.175], [4.369, 5.474, 13.368], [7.617, 0.078, 15.421], [8.114, 7.74, 5.507], [9.571, 1.281, 24.303], [9.986, 4.856, 18.448], [9.348, 2.993, 19.233], [6.762, 1.279, 24.354], [9.572, 4.784, 24.301], [8.198, 1.29, 20.831], [1.832, 3.03, 22.542], [4.328, 8.28, 24.304], [7.086, 10.123, 19.207], [10.682, 8.766, 20.24], [9.136, 10.12, 20.11], [0.366, 10.028, 23.93], [1.122, 3.228, 18.416], [7.392, 2.981, 20.026], [4.322, 1.286, 24.299], [8.105, 4.754, 20.807], [8.2, 1.281, 22.831], [4.553, 9.953, 19.143], [4.364, 6.529, 22.345], [7.072, 0.18, 13.877], [9.578, 8.282, 24.304], [9.347, 3.75, 16.7], [9.474, 6.64, 19.412], [4.32, 4.784, 24.305], [6.761, 4.779, 24.355], [4.357, 3.037, 22.345], [3.807, 6.429, 19.719], [5.616, 6.53, 23.93], [5.722, 0.846, 18.183], [2.951, 4.782, 22.829], [0.701, 6.888, 20.544], [7.457, 6.35, 19.868], [4.242, 3.028, 20.043], [7.082, 3.031, 22.541], [0.369, 6.53, 23.926], [1.826, 6.73, 18.906], [7.891, 8.336, 20.748], [3.612, 7.549, 15.068], [3.965, 6.235, 17.762], [9.608, 3.029, 22.347], [2.297, 6.806, 16.776], [0.8, 2.815, 20.424], [8.199, 4.781, 22.83], [5.825, 9.341, 20.483], [9.611, 10.029, 22.346], [1.513, 4.781, 24.352], [2.891, 8.017, 20.745], [9.747, 1.814, 17.432], [1.512, 1.279, 24.358], [6.769, 8.282, 24.356], [7.086, 10.03, 22.538], [5.612, 3.031, 23.928], [5.734, 4.437, 19.816], [7.835, 5.381, 18.14], [7.087, 6.532, 22.544], [5.619, 10.029, 23.929], [1.836, 10.031, 22.542], [4.362, 10.027, 22.347], [5.642, 7.413, 19.891], [9.612, 6.532, 22.344], [5.724, 1.717, 20.242], [2.955, 8.282, 22.83], [2.948, 1.281, 22.831], [10.724, 0.956, 20.218], [3.114, 4.734, 20.643], [1.838, 6.532, 22.536], [7.168, 2.348, 18.084], [0.362, 3.029, 23.93], [2.698, 1.756, 20.643], [8.204, 8.281, 22.832], [1.519, 8.279, 24.353], [0.399, 4.831, 20.39], [0.636, -0.293, 15.093], [2.461, 2.917, 16.59], [0.459, 1.317, 12.372], [9.489, -0.105, 18.146], [2.396, 7.035, 12.697], [0.937, 4.071, 12.088], [7.086, 3.989, 16.537], [2.166, 5.581, 14.964], [2.01, 10.057, 19.373], [8.267, 10.199, 12.138], [4.508, 9.703, 14.342], [1.018, 1.184, 16.705], [10.313, 5.116, 14.872], [1.292, 8.544, 16.61], [4.183, 2.253, 18.134], [9.465, 8.244, 17.218]]}, "run_times": ["melt and quench of 2 cells with the learned potential PET-MAD, 64 runs (160 atoms): 1,930 to 5,071 s each on 4 vCPUs (AMD EPYC, Intel Xeon).", "r²SCAN relaxation, 128 runs (160 atoms): 90 to 915 s each on 16 vCPUs (AMD EPYC, Intel Xeon).", "HSE06 single point, 4 runs (160 atoms): 415 to 471 s each on 16 vCPUs (AMD EPYC)."]}